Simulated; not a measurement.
{"formula": "CuNbO3", "space_group": "P2_1/c", "property": "elastic stiffness", "method": {"name": "r²SCAN, from the stresses under strains of about 1% with the atoms relaxed, at 0 K", "program": "dft", "known_error": "In our tests of r²SCAN on semiconductors and insulators without moments, the bulk modulus was typically 6% from the measured one (167 crystals), and the shear modulus 4%, mostly too high (57)."}, "notes": ["The constants are the independent ones, in Voigt's notation, with x along a and y in the plane of a and b.", "The first three moduli are a polycrystal's, as Hill's means of Reuss's and Voigt's bounds, and they give the sound speeds and the Debye temperature. The hydrostatic bulk modulus is a single crystal's, in the limit of zero pressure. The minimum conductivity is Cahill's estimate of what vibrations alone would carry in the same solid fully disordered, at high temperature, and isn't the crystal's.", "An elastically stable crystal can still have unstable vibrations.", "The remaining notes are on the crystal's structure and ground state.", "A real form can lie above another if it is made at high pressure or temperature. DFT can also misrank two forms, as r²SCAN puts rutile above anatase, and hcp Co above bcc.", "r²SCAN binds monovalent Cu in oxides too weakly against divalent Cu and the metal, by about 0.1 eV for each Cu atom in our test against measurement. So it makes Cu₂O unstable against CuO and Cu, though the real one is stable.", "r²SCAN puts Cu's and Ag's filled d levels too high, so such a compound's gap is typically 0.8 to 1.5 eV too narrow, and can close."], "caution": "The crystal's structure or ground state is in some doubt; see the notes after the results.", "values": {"bulk_modulus_GPa": 185, "shear_modulus_GPa": 52.5, "young_modulus_GPa": 144, "poisson_ratio": 0.37, "elastically_stable": true, "elastic_constants_GPa": {"C11": 252, "C12": 172, "C13": 150, "C22": 285, "C23": 146, "C33": 226, "C44": 41.8, "C55": 60.8, "C66": 78.3, "C15": -5.1, "C25": 28.7, "C35": 22.5, "C46": 8.4}, "density_g_per_cm3": 6.14, "hydrostatic_bulk_modulus_GPa": 181, "bulk_modulus_bounds_GPa": [181, 189], "shear_modulus_bounds_GPa": [49.2, 55.8], "universal_anisotropy_index": 0.72, "bulk_over_shear_modulus": 3.52, "young_moduli_along_x_y_z_GPa": [111, 143, 119], "linear_compressibilities_along_x_y_z_per_TPa": [1.26, 1.48, 2.8], "longitudinal_sound_speed_km_per_s": 6.44, "transverse_sound_speed_km_per_s": 2.92, "mean_sound_speed_km_per_s": 3.3, "debye_temperature_K": 440, "minimum_lattice_thermal_conductivity_W_per_m_K": 1.4}, "structure": {"cell": {"a": 5.65, "b": 5.115, "c": 7.685, "beta": 95.34}, "sites": [["Cu", "4e", 0.2401, 0.2302, 0.0026], ["Nb", "4e", 0.2584, 0.7321, 0.2815], ["O", "4e", 0.0527, 0.0646, 0.8079], ["O", "4e", 0.2469, 0.6215, 0.0056], ["O", "4e", 0.437, 0.0549, 0.1917]], "relaxed_in": "r²SCAN", "starting_structure": "a calculated one from the Open Quantum Materials Database"}, "ground_state": {"method": "r²SCAN", "program": "dft", "energy_above_hull_meV_per_atom": 73, "magnetic_order": "none"}, "notes_on_the_results": {"notes": ["The remaining notes are on the crystal's structure and ground state.", "Another structure of this formula, a measured one (COD 1530352) in space group C2/m, lies 41 meV per atom below the crystal."]}, "run_times": {"this_property": ["r²SCAN relaxation in a fixed cell for the elastic constants, 9 runs (20 atoms, 240 k-points): from 16 s (2 steps) to 81 s (6 steps) on 16 vCPUs (AMD EPYC), summing to 7.5 min.", "r²SCAN single point for the elastic constants (20 atoms, 240 k-points): 13 s on 16 vCPUs (AMD EPYC).", "Together these used 2.1 vCPU-hours."]}}